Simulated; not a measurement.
{"material": "amorphous SiO₂/largely crystalline HfO₂ with an oxide layer of 75% Be and 25% Sr", "family": "dipole layers between amorphous silica and largely crystalline hafnia", "design": {"dopant": "Be", "codopant": "Sr", "share": 25}, "added_cations_1e14_per_cm2": {"Be": 5.44, "Sr": 1.81}, "method": "Learned potentials made this structure. NEP89 quenched the two films, and PET-MAD relaxed them, and then, with every mass set to 25 u, melted the middle of the stack at 5000 K, held it at 3200 K for 4.5 ps, cooled it to 1400 K in 9 ps and then to 100 K, and relaxed it. r²SCAN at 500 eV (PAW, Γ point, dipole correction) then relaxed it for up to 12 steps, towards 0.12 eV/Å. Atoms tagged 0 stayed where the potentials put them, and those tagged 2 moved as one body. The undoped stacks' and crystalline oxides' values were calculated beforehand in the DFT code, with the same PAW files. A threshold shift is the vacuum step of a blank, which is the same stack with a layer of HfO₂, less this stack's.", "check_against_measurements": "This method missed its check: for six elements, differences between mean shifts were 0.32 V off, where 0.25 was allowed and predicting no change gives 0.44. That supports a large change's direction, and not its size. The other quantities are unchecked. No measured shift was compared for Be. Measured with Sr alone, in other stacks: the most negative of five caps of unknown dose (Kirsch et al., Applied Physics Letters, 2008), whose shifts were 0.25 to 0.6 V in size (Sivasubramani et al., VLSI Symposium 2007).", "limits": "There is no silicon channel, gate metal or fixed charge, and the layer was put at the interface by hand. The potentials have no explicit long-range electrostatics. PET-MAD's energies favour large dipoles more than r²SCAN's do, so it probably exaggerates differences between layers. The slab's free faces can set its gap. The melt's height is fixed by an assumed volume for each oxide, which the added thickness mostly repeats.", "note": "This is one small glass. Its step scatters from glass to glass by 0.6 to 1.2 V, depending on the layer, so only the mean of many is a prediction. A state's shares are as the DFT code divides it among the atoms, and another division would give other shares.", "zero_of_the_shifts": "The blank only adds HfO₂ to HfO₂, which should shift nothing, yet its vacuum step lies 0.26 ± 0.05 V from that of the stack with no layer, for an unknown cause. So the zero of these shifts is unsure by about that much, and those from the blank were mostly more negative than the measured ones.", "threshold_shift_of_all_cells_V": {"mean": -0.321, "standard_error": 0.072, "cells": 128, "mean_from_the_stack_with_no_layer": -0.056}, "r2SCAN": {"vacuum_step_hafnia_less_silica_eV": -0.866, "slab_gap_eV": 3.843, "highest_filled_state_shares": {"O": 0.95, "Si": 0.0, "Hf": 0.03, "Sr": 0.0, "Be": 0.01}, "lowest_empty_state_shares": {"O": 0.47, "Si": 0.11, "Hf": 0.4, "Sr": 0.0, "Be": 0.02}, "threshold_shift_V": 0.118, "largest_force_left_eV_per_angstrom": 1.169, "dopants": {"Be": {"effective_coordination_number": 3.04, "oxygen_bond_angstrom": 1.558, "share_of_its_oxygens_on_Si": 0.47, "share_of_its_oxygens_on_Hf": 0.74}, "Sr": {"effective_coordination_number": 5.38, "oxygen_bond_angstrom": 2.547, "share_of_its_oxygens_on_Si": 0.75, "share_of_its_oxygens_on_Hf": 0.5}}, "Si_O_Si_bridges": 37, "oxygens_on_one_Si": 22, "O_O_bonds": 0}, "structure_from_the_learned_potentials": {"cell_angstrom": [10.5, 10.5, 28.0], "elements": "O Si Si O Si Si O O O O O O O O Si Si O Si O O Si O Si O O O O O O O O O Si Si Si Si O Si O O O O O O O O O Si Si Si O O Si O Si Si Si O O Si O Si O O O O O O O O Si O O O O Hf O Hf Hf O O Hf O O Hf O O O O O O O O O Hf O O O O Hf Hf O Hf Hf Hf O O Hf O Hf O O Hf Hf Hf O Hf O Hf Hf O Hf O O O O O O O O O O O O Hf O O Hf O O Hf Hf O O O Sr O Be Sr O Be O Be Be Be Be O O O O", "tags": "0011110101001001111010101000011110000011100111111000010001011110000010012121122121112112222211121212122112222122222112121111111221211112222112121111111111111111", "positions_angstrom": [[3.792, 8.636, 7.842], [7.759, 6.128, 6.109], [9.403, 1.1, 9.478], [5.437, 6.71, 12.499], [0.013, 8.714, 9.083], [1.393, 0.323, 14.273], [2.529, 9.743, 5.913], [3.945, 5.043, 10.013], [0.84, 8.974, 7.716], [9.568, 7.444, 8.985], [9.82, 1.981, 8.245], [0.315, 0.647, 6.225], [10.209, 0.382, 14.031], [5.934, 2.507, 5.819], [5.158, 8.145, 8.583], [5.2, 8.149, 11.823], [5.583, 6.999, 15.282], [3.158, 1.321, 9.241], [5.479, 3.952, 16.496], [5.305, 6.587, 8.201], [3.521, 10.487, 12.018], [7.894, 6.068, 7.72], [2.591, 4.232, 10.532], [7.062, 10.428, 5.773], [6.292, 2.984, 10.057], [6.581, 5.103, 5.661], [7.075, 1.338, 7.971], [5.059, 8.904, 5.536], [7.426, 7.683, 5.7], [5.172, 8.162, 10.186], [3.798, 8.896, 12.253], [6.424, 9.143, 12.246], [6.422, 0.245, 11.947], [0.003, 4.905, 6.248], [1.467, 10.311, 6.998], [2.9, 5.617, 6.042], [6.392, 8.9, 7.841], [5.436, 4.038, 6.126], [0.059, 5.242, 12.455], [1.172, 4.844, 10.177], [6.525, 0.431, 10.323], [0.161, 3.307, 6.095], [8.515, 2.015, 5.922], [0.678, 2.756, 12.98], [2.332, 0.536, 12.955], [2.724, 2.739, 9.884], [3.162, 0.256, 10.468], [2.573, 9.875, 18.551], [6.085, 1.642, 9.27], [7.073, 1.446, 6.352], [10.377, 5.223, 7.847], [4.625, 1.343, 8.55], [3.629, 8.592, 6.206], [8.98, 5.201, 10.157], [6.535, 8.962, 6.202], [9.963, 1.967, 6.625], [4.356, 5.309, 8.466], [10.133, 8.204, 12.785], [9.2, 5.596, 5.527], [1.269, 4.265, 13.022], [0.968, 8.627, 10.36], [6.622, 3.932, 15.318], [9.514, 10.047, 9.302], [1.372, 5.433, 5.574], [4.016, 4.548, 5.455], [2.956, 5.472, 7.668], [5.168, 4.098, 7.742], [2.117, 0.875, 8.071], [9.385, 1.796, 10.864], [3.246, 7.139, 5.634], [9.157, 5.873, 8.7], [1.866, 1.274, 15.449], [4.295, 7.359, 22.545], [7.799, 4.93, 15.847], [0.798, 10.173, 22.5], [7.336, 7.396, 16.377], [4.104, 9.129, 18.933], [0.797, 3.553, 21.01], [4.298, 8.805, 21.023], [1.085, 9.109, 18.91], [6.049, 4.968, 20.528], [5.838, 4.649, 18.35], [10.108, 0.409, 17.332], [7.452, 1.14, 17.816], [4.296, 3.552, 21.012], [2.733, 7.028, 15.806], [5.94, 8.956, 16.892], [6.049, 10.218, 20.538], [0.796, 4.918, 22.485], [7.794, 10.172, 22.5], [7.799, 4.92, 22.485], [2.547, 4.967, 20.529], [8.825, 6.98, 17.769], [7.859, 9.135, 18.892], [4.311, 7.607, 16.997], [7.794, 2.115, 22.541], [0.323, 3.396, 18.693], [7.794, 7.359, 22.544], [7.599, 0.943, 12.766], [6.046, 6.215, 22.115], [0.857, 2.159, 17.171], [4.295, 2.113, 22.543], [0.797, 8.806, 21.025], [8.419, 1.101, 16.201], [9.331, 1.991, 12.914], [2.547, 2.438, 20.728], [9.547, 7.692, 20.734], [7.797, 8.806, 21.024], [9.545, 10.218, 20.544], [9.593, 5.138, 18.385], [6.046, 7.692, 20.732], [2.546, 10.219, 20.541], [9.546, 6.213, 22.115], [9.545, 0.971, 22.124], [2.546, 6.214, 22.115], [2.802, 9.196, 17.004], [1.865, 5.379, 16.639], [0.797, 2.115, 22.54], [9.727, 9.028, 17.996], [6.046, 0.967, 22.122], [4.778, 1.12, 17.725], [9.92, 8.705, 14.654], [8.796, 6.967, 14.771], [1.496, 9.234, 14.605], [1.048, 5.971, 18.519], [4.914, 0.775, 12.437], [10.347, 5.078, 16.503], [9.546, 2.44, 20.73], [4.301, 10.171, 22.497], [6.998, 2.334, 15.229], [4.298, 4.918, 22.486], [7.761, 4.153, 18.772], [3.519, 6.033, 18.112], [4.309, 3.388, 18.954], [9.522, 5.066, 14.657], [9.547, 4.967, 20.528], [6.045, 2.439, 20.729], [7.795, 3.554, 21.011], [2.547, 7.693, 20.733], [2.357, 1.026, 18.303], [6.118, 10.295, 18.392], [2.546, 0.969, 22.123], [8.578, 3.748, 13.378], [0.797, 7.359, 22.544], [2.68, 4.26, 12.188], [6.778, 4.637, 11.576], [5.914, 4.607, 13.992], [3.747, 1.988, 18.427], [4.212, 2.024, 15.529], [8.42, 9.381, 15.961], [0.489, 8.278, 11.673], [0.302, 8.172, 16.417], [2.419, 5.877, 19.21], [1.845, 8.439, 15.988], [5.525, 6.154, 13.985], [10.372, 5.103, 10.912], [6.05, 6.539, 17.774], [9.766, 2.541, 15.887], [2.416, 3.485, 16.773], [1.258, 4.844, 14.544]]}, "structure_after_r2SCAN": {"cell_angstrom": [10.5, 10.5, 28.0], "elements": "O Si Si O Si Si O O O O O O O O Si Si O Si O O Si O Si O O O O O O O O O Si Si Si Si O Si O O O O O O O O O Si Si Si O O Si O Si Si Si O O Si O Si O O O O O O O O Si O O O O Hf O Hf Hf O O Hf O O Hf O O O O O O O O O Hf O O O O Hf Hf O Hf Hf Hf O O Hf O Hf O O Hf Hf Hf O Hf O Hf Hf O Hf O O O O O O O O O O O O Hf O O Hf O O Hf Hf O O O Sr O Be Sr O Be O Be Be Be Be O O O O", "tags": "0011110101001001111010101000011110000011100111111000010001011110000010012121122121112112222211121212122112222122222112121111111221211112222112121111111111111111", "positions_angstrom": [[3.792, 8.636, 7.842], [7.759, 6.128, 6.109], [9.349, 1.097, 9.468], [5.312, 6.638, 12.29], [0.024, 8.716, 9.096], [1.162, 0.037, 13.964], [2.529, 9.743, 5.913], [3.934, 5.045, 10.008], [0.84, 8.974, 7.716], [9.584, 7.435, 8.996], [9.82, 1.981, 8.245], [0.315, 0.647, 6.225], [10.094, 0.099, 13.446], [5.934, 2.507, 5.819], [5.158, 8.145, 8.583], [5.145, 8.122, 11.768], [5.147, 6.869, 14.99], [3.155, 1.326, 9.22], [5.002, 3.935, 16.115], [5.305, 6.587, 8.201], [3.501, 10.426, 11.958], [7.894, 6.068, 7.72], [2.574, 4.224, 10.495], [7.062, 10.428, 5.773], [6.24, 2.966, 10.032], [6.581, 5.103, 5.661], [7.075, 1.338, 7.971], [5.059, 8.904, 5.536], [7.426, 7.683, 5.7], [5.157, 8.247, 10.156], [3.748, 8.845, 12.209], [6.374, 9.072, 12.262], [6.385, 0.183, 11.983], [0.003, 4.905, 6.248], [1.467, 10.311, 6.998], [2.9, 5.617, 6.042], [6.392, 8.9, 7.841], [5.436, 4.038, 6.126], [-0.002, 5.14, 12.419], [1.164, 4.87, 10.156], [6.516, 0.421, 10.368], [0.161, 3.307, 6.095], [8.515, 2.015, 5.922], [0.581, 2.598, 12.731], [2.362, 0.464, 12.951], [2.71, 2.751, 9.819], [3.146, 0.248, 10.431], [2.046, 9.713, 18.159], [6.083, 1.611, 9.277], [7.073, 1.446, 6.352], [10.377, 5.223, 7.847], [4.625, 1.343, 8.55], [3.629, 8.592, 6.206], [8.963, 5.172, 10.128], [6.535, 8.962, 6.202], [9.963, 1.967, 6.625], [4.356, 5.309, 8.466], [9.808, 7.801, 12.473], [9.2, 5.596, 5.527], [1.174, 4.088, 12.912], [0.97, 8.639, 10.391], [6.215, 3.857, 15.018], [9.532, 10.047, 9.284], [1.372, 5.433, 5.574], [4.016, 4.548, 5.455], [2.956, 5.472, 7.668], [5.168, 4.098, 7.742], [2.117, 0.875, 8.071], [9.155, 1.766, 10.842], [3.246, 7.139, 5.634], [9.157, 5.873, 8.7], [1.404, 0.999, 15.199], [3.792, 7.152, 22.121], [7.474, 4.754, 15.546], [0.295, 9.966, 22.076], [6.853, 7.399, 16.096], [3.588, 8.952, 18.524], [0.294, 3.346, 20.586], [3.795, 8.598, 20.599], [0.574, 8.898, 18.505], [5.546, 4.761, 20.105], [5.327, 4.591, 17.983], [9.476, 0.307, 16.999], [6.864, 1.011, 17.369], [3.793, 3.345, 20.589], [2.218, 6.772, 15.603], [5.376, 8.935, 16.454], [5.546, 10.011, 20.115], [0.293, 4.712, 22.062], [7.292, 9.965, 22.076], [7.296, 4.712, 22.062], [2.044, 4.76, 20.106], [8.437, 6.818, 17.354], [7.301, 8.938, 18.384], [3.837, 7.487, 16.66], [7.291, 1.908, 22.117], [-0.185, 3.179, 18.276], [7.291, 7.152, 22.12], [7.516, 0.765, 12.952], [5.543, 6.008, 21.692], [0.328, 1.85, 16.818], [3.792, 1.906, 22.12], [0.294, 8.599, 20.602], [7.787, 0.888, 15.725], [9.207, 1.973, 12.965], [2.045, 2.231, 20.304], [9.044, 7.485, 20.31], [7.294, 8.599, 20.6], [9.043, 10.012, 20.12], [9.084, 4.939, 17.954], [5.543, 7.485, 20.309], [2.043, 10.012, 20.117], [9.043, 6.006, 21.692], [9.042, 0.764, 21.701], [2.043, 6.007, 21.692], [2.294, 9.027, 16.62], [1.565, 5.026, 16.439], [0.294, 1.908, 22.116], [9.209, 8.903, 17.631], [5.543, 0.76, 21.698], [4.109, 1.026, 17.262], [9.483, 8.611, 14.209], [8.308, 6.896, 14.458], [1.223, 8.931, 14.171], [0.616, 5.761, 18.148], [4.87, 0.717, 12.426], [10.017, 4.71, 16.153], [9.043, 2.233, 20.306], [3.798, 9.964, 22.073], [6.466, 2.251, 14.892], [3.795, 4.711, 22.062], [7.266, 4.009, 18.359], [3.145, 5.848, 17.842], [3.879, 3.3, 18.567], [9.204, 5.094, 14.367], [9.044, 4.76, 20.104], [5.542, 2.232, 20.305], [7.292, 3.347, 20.587], [2.044, 7.486, 20.309], [1.694, 0.818, 17.932], [5.479, 10.269, 17.97], [2.044, 0.762, 21.699], [8.367, 3.778, 13.127], [0.294, 7.152, 22.12], [2.624, 4.151, 12.147], [6.74, 4.687, 11.411], [5.596, 4.515, 13.662], [3.05, 2.164, 17.696], [3.792, 1.88, 14.99], [7.913, 9.28, 15.512], [0.396, 8.154, 11.63], [-0.19, 8.147, 15.98], [1.967, 5.779, 18.892], [1.378, 8.202, 15.625], [5.205, 6.021, 13.709], [10.342, 5.072, 10.874], [5.598, 6.52, 17.47], [9.306, 2.121, 15.19], [2.17, 3.056, 16.727], [1.196, 4.5, 14.458]]}, "run_times": ["melt and quench of 2 cells with the learned potential PET-MAD, 64 runs (160 atoms): 2,404 to 5,234 s each on 4 vCPUs (AMD EPYC, Intel Xeon).", "r²SCAN relaxation, 128 runs (160 atoms): 104 to 851 s each on 16 vCPUs (AMD EPYC, Intel Xeon).", "HSE06 single point, 4 runs (160 atoms): 372 to 573 s each on 16 vCPUs (AMD EPYC, Intel Xeon)."]}